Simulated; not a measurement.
{"formula": "Sr4Al6O12(SO4)", "space_group": "I-43m", "property": "surface energy and band edges", "of": {"face": "(3 1 0)", "terminations": ["O (out of 3 O), with half a plane of Al at 0.34 Å, Sr2O4 (out of Sr2O4S) at 1.09 Å, 2 Al at 1.84 Å, 2 O at 2.04 Å, 2 O (out of 3 O) at 2.20 Å and Sr2Al2 at 2.60 Å beneath it as cut", "O (out of 3 O), with O at 0.54 Å, S (out of Sr2O4S) at 1.08 Å, O at 1.62 Å, half a plane of Al at 1.83 Å, 2 O at 2.02 Å, 2 O (out of 3 O) at 2.18 Å and Sr2Al2 at 2.58 Å beneath it as cut"]}, "method": {"name": "r²SCAN on a slab", "program": "dft"}, "notes": ["The cut isn't flat, but goes round some atoms.", "The cut breaks 7.7 Sr–O (2.42 to 2.73 Å) and 4.2 Al–O (1.74 Å) bonds per nm², for the two new faces together.", "The slab's two sides differ, so its energy and stress are their means, and any pair of numbers is in the order of the terminations.", "The slab is bare and stoichiometric. A learned potential (PET-OMat) chose its cut.", "The remaining notes are on the crystal's structure and ground state.", "The gap in r²SCAN is typically 20 to 30% too narrow, by our tests."], "caution": "Some of these results are doubtful; see the notes after them.", "structure": {"cell": {"a": 9.494}, "sites": [["Sr", "8c", 0.2374, 0.2374, 0.2374], ["Al", "12d", 0.25, 0.5, 0], ["S", "2a", 0, 0, 0], ["O", "8c", 0.0899, 0.0899, 0.0899], ["O", "24g", 0.1588, 0.1588, 0.4902]], "relaxed_in": "r²SCAN", "starting_structure": "a calculated one from the Open Quantum Materials Database", "slab": {"atoms": 162, "thickness_A": 18.0, "surface_cell": {"a": 9.49, "b": 15.74, "gamma": 107.5}}}, "values": {"mean_surface_energy_J_per_m2": null, "ionisation_energy_eV": null, "electron_affinity_eV": null}, "ground_state": {"method": "r²SCAN", "program": "dft", "energy_above_hull_meV_per_atom": 9, "magnetic_order": "none"}, "notes_on_the_results": {"notes": ["As cut, the slab has an electric field inside, from a polar cut or from charge that passes between its sides, and it wasn't relaxed. Another termination of this face needn't have one. Such a field tilts a slab's levels, and makes its energy depend on its thickness. So its figures are unreliable, and none is given as a value.", "The remaining notes are on the crystal's structure and ground state.", "The crystal lies 9 meV per atom above another structure of this formula, in space group Aem2."], "on_the_method": {"known_error": "None applies, since it gives no value."}}, "run_times": {"this_property": ["The learned potential PET-OMat, first guess at the structure, which DFT may not use (27 atoms): 10 s on 4 vCPUs (AMD EPYC).", "The learned potential PET-OMat, screening and relaxations of candidate slabs, 8 runs: from 8 s (at most 128 atoms) to 8.4 min (at most 128 atoms, 5 faces) on 16 vCPUs, summing to 42 min.", "r²SCAN single point, 24 runs: from 6 s (27 atoms, 36 k-points) to 18 min (135 atoms, 35 k-points, cell with vacuum) on 16 vCPUs, summing to 76 min.", "r²SCAN single point, 4 runs (27 atoms): from 33 s (54 k-points) to 90 s (48 k-points) on 4 vCPUs (Intel Xeon), summing to 4.0 min.", "r²SCAN relaxation in a fixed cell, 2 runs (4 k-points, cell with vacuum): 49 s (81 atoms, 10 steps) and 3.3 min (135 atoms, 9 steps) on 16 vCPUs.", "r²SCAN single point with band energies (135 atoms, 6 k-points, bands at 17 k-points, cell with vacuum): 1.9 min on 16 vCPUs (AMD EPYC).", "r²SCAN single point with band energies (27 atoms, 3×3×3 k-mesh, bands at 1 k-point): 22 s on 4 vCPUs (Intel Xeon).", "HSE06 single point (27 atoms, 3×3×3 k-mesh): 10 s on 16 vCPUs (AMD EPYC).", "Together these used 33 vCPU-hours.", "These runs were for 7 cuts of its faces together."]}}